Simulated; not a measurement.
{"formula": "Au2ZnIn", "space_group": "Pmmn", "property": "relaxed structure and formation energy", "method": {"name": "r²SCAN", "program": "our DFT code", "known_error": "On alloys and other crystals with few anions or none in our tests, it missed measured formation enthalpies by 0.05 eV per atom and volumes by 1.5% on average. Its competing phases and elements may have used any of our builds. Put on one zero, their energies agreed within 0.13 meV per atom in nine of ten, but about one magnetic run in fifty ended in another state."}, "notes": ["A learned potential took the relaxation's first steps, and DFT finished it. No distortion of lower symmetry was looked for, except any that an order of spins or orbitals brings, so the crystal may be unstable against one.", "The values with spin–orbit coupling rest on a further run, with no atom moved. All the others leave it out. In our tests on six compounds, our DFT code and VASP differed by 0.01 eV per atom on average in the coupling's effect on the formation energy.", "The hull is built from a list of measured and predicted phases of these elements, in the same method. Most of those were relaxed by a learned potential and then loosely by DFT, which in a few left the potential's cell as it was.", "In our tests the cohesive energies of 22 transition metals missed by 0.4 eV per atom on average, and a compound carries its elements' errors in proportion.", "The states at the Fermi level are averaged over about 0.1 eV.", "The formation energy is relative to fcc Au, hcp Zn and tetragonal In.", "Our list of phases has no other structure of this formula, so none was compared."], "values": {"formation_energy_eV_per_atom": -0.221, "energy_above_hull_meV_per_atom": 35, "cohesive_energy_eV_per_atom": 2.9, "band_gap_eV": 0.0, "states_at_fermi_level_per_eV_per_atom": 0.32, "unenhanced_sommerfeld_coefficient_mJ_per_K2_per_mol_of_atoms": 0.76, "density_g_per_cm3": 12.02, "volume_Å3_per_atom": 19.82, "magnetic_order": "none", "formation_energy_with_spin_orbit_eV_per_atom": -0.232, "band_gap_with_spin_orbit_eV": 0.0, "states_at_fermi_level_with_spin_orbit_per_eV_per_atom": 0.32, "dimensions_of_bonding": 3, "is_polar": false, "nearest_neighbours_Å": {"Au–Zn": 2.66, "Au–In": 2.82}, "neighbours": {"Au": "3 Zn (2 at 2.66 and 1 at 2.67 Å), 2 Au at 2.79 and 2.85 Å and 3 In (2 at 2.82 and 1 at 2.88 Å)", "Zn": "6 Au (4 at 2.66 and 2 at 2.67 Å) and 2 In at 3.27 Å", "In": "6 Au (4 at 2.82 and 2 at 2.88 Å) and 2 Zn at 3.27 Å"}, "shortest_distances_of_other_pairs_Å": {"In–In": 3.86, "Zn–Zn": 3.94}, "lowest_mixture_of_other_formulas": [{"formula": "AuIn", "space_group": "Cmcm", "share_of_atoms": 0.5, "formation_energy_eV_per_atom": -0.28, "structure_is_from": "our own calculations"}, {"formula": "AuZn", "space_group": "P2_13", "share_of_atoms": 0.5, "formation_energy_eV_per_atom": -0.232, "structure_is_by_analogy": true}], "energy_above_that_mixture_meV_per_atom": 35}, "structure": {"origin_choice": 2, "cell": {"a": 4.373, "b": 5.64, "c": 6.43}, "sites": [["Au", "4e", 0.25, 0.503, 0.221], ["Zn", "2a", 0.25, 0.25, 0.8698], ["In", "2b", 0.25, 0.75, 0.6135]], "relaxed_in": "r²SCAN", "before_relaxation": {"source": "a calculated one from the Alexandria database", "space_group": "Pmmn", "origin_choice": 2, "cell": {"a": 4.542, "b": 5.637, "c": 6.404}, "sites": [["Au", "4e", 0.25, 0.5028, 0.2209], ["Zn", "2a", 0.25, 0.25, 0.858], ["In", "2b", 0.25, 0.75, 0.624]]}}, "notes_on_the_results": {"notes": ["The AuZn in the mixture lies 10 meV per atom below a measured form, which is in space group Pm-3m (COD 1510322).", "No lower state came from starting with parallel spins."]}, "run_times": {"relaxation_and_ground_state": ["The learned potential PET-MAD, first guess at the structure, which DFT may not use (8 atoms): 17 s on 4 vCPUs (AMD EPYC).", "Our DFT code, r²SCAN single point, 5 runs (8 atoms): from 8 s (192 k-points, light settings) to 18 s (588 k-points) on 4 vCPUs (AMD EPYC), summing to 63 s.", "Our DFT code, r²SCAN relaxation, 2 runs (8 atoms): 11 s (240 k-points, 6 steps) and 14 s (588 k-points, 5 steps) on 16 vCPUs (AMD EPYC).", "Our DFT code, r²SCAN single point with band energies (8 atoms, 280 k-points, bands at 255 k-points): 8 s on 16 vCPUs (AMD EPYC).", "Our DFT code, r²SCAN single point with density of states (8 atoms, 128 k-points, 1,024-point k-mesh for the density of states): 15 s on 4 vCPUs (AMD EPYC).", "Our DFT code, r²SCAN+SOC single point with density of states (8 atoms, 128 k-points, 1,024-point k-mesh for the density of states): 28 s on 16 vCPUs (AMD EPYC).", "Together these used 23 vCPU-minutes."]}}